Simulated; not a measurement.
{"formula": "SmTiO3Cl", "space_group": "C2/m", "property": "phonon spectrum", "method": {"name": "harmonic phonons by finite displacements in r²SCAN", "program": "Our DFT code for the forces and phonopy 4.13 for the interpolation, with our own scripts for the force constants and sums", "known_error": "In our tests of r²SCAN on insulators without moments, the highest optical frequency at Γ, without any longitudinal shift, was typically 1.3% from the measured one (91 crystals) and the entropy at 298 K 1.2% (62), with nine in ten within about 6 and 4%, but one soft polar mode was 30% too low."}, "notes": ["The force constants are from frozen waves at 6 distinct wavevectors, on a superlattice that is at least 7 Å across.", "The LO–TO splitting is from Born charges and ε∞ found by perturbation theory in our DFT code with r²SCAN.", "The optical frequencies at Γ are without the shift of the longitudinal modes.", "The sums over the modes are given whether or not the crystal survives to each temperature, and leave out anharmonicity and thermal expansion.", "The sums also lack the part of the 4f electrons that are held in the core.", "An instability between the calculated wavevectors could be missed, as could a weak one to a uniform strain.", "The Debye temperature is that of a Debye spectrum with the same mean frequency, and can lie far from the usual one, which rests on the sound waves.", "The dispersion's lines are in the reciprocal axes of the conventional cell, and run from Γ up to the wave that doubles the primitive cell. A point with * is interpolated, which is least sure for the lowest branches, and can make a real mode imaginary. At ζ = 0 the longitudinal modes have their shift for that direction. On a superlattice under 10 Å across, a low mode with * can be off by half or more, as one was in our test of HfVGe. Here the interpolation may well make the lowest modes too soft.", "A negative frequency is an imaginary one.", "Wavevectors q are in the reciprocal axes of the conventional cell.", "Our tests of these vibrations against measurement had no crystal with a partly filled 4f shell in the core.", "The remaining notes are on the crystal's structure and ground state.", "Sm is calculated as trivalent, with its 4f electrons held in the core, so their moment and levels are left out. Its PAW file is pslibrary's, regenerated with an added f projector that was set by agreement with VASP.", "Sm's empty 4f level may really lie below the conduction band, and narrow the gap.", "The gap in r²SCAN is usually too narrow, unless a real 4f level lies inside it."], "caution": "Some of these results are doubtful; see the notes after them.", "structure": {"cell": {"a": 9.767, "b": 3.945, "c": 10.098, "beta": 106.68}, "sites": [["Sm", "4i", 0.22, 0, 0.2055], ["Ti", "4i", 0.3794, 0, 0.5659], ["O", "4i", 0.1682, 0, 0.4385], ["O", "4i", 0.3519, 0, 0.7408], ["O", "4i", 0.4235, 0, 0.3793], ["Cl", "4i", 0.1124, 0, 0.9033]], "relaxed_in": "r²SCAN", "starting_structure": "a measured one from the Crystallography Open Database"}, "values": {"has_imaginary_modes": false, "highest_frequency_cm-1": 807, "optical_frequencies_at_gamma_cm-1": [48, 74, 85, 89, 129, 133, 143, 153, 172, 181, 184, 194, 197, 198, 227, 227, 295, 301, 318, 321, 324, 399, 406, 461, 466, 473, 554, 557, 576, 588, 626, 720, 761], "highest_longitudinal_frequency_at_gamma_cm-1": 807, "frequencies_at_zone_boundary_cm-1": {"q = (1, 0, 0)": [21, 64, 82, 86, 86, 93, 105, 114, 120, 132, 148, 161, 169, 184, 195, 219, 229, 245, 273, 288, 300, 315, 320, 339, 380, 447, 460, 463, 463, 496, 556, 588, 633, 692, 725, 794], "q = (1, 0, 1/2)": [24, 66, 82, 85, 90, 95, 104, 108, 116, 147, 148, 155, 162, 184, 205, 219, 225, 245, 269, 284, 300, 317, 322, 339, 380, 446, 459, 463, 464, 498, 556, 588, 624, 698, 731, 792], "q = (0, 0, 1/2)": [31, 40, 48, 67, 70, 76, 77, 118, 130, 143, 153, 169, 184, 194, 198, 211, 226, 227, 235, 294, 304, 318, 324, 325, 399, 407, 461, 466, 473, 554, 557, 588, 624, 626, 761, 791], "q = (1/2, 1/2, 1/2)": [76, 89, 98, 107, 129, 133, 137, 145, 163, 177, 186, 189, 203, 204, 216, 224, 233, 265, 285, 322, 335, 335, 339, 368, 410, 418, 453, 455, 513, 524, 555, 601, 637, 680, 744, 752], "q = (1/2, 1/2, 0)": [79, 95, 99, 100, 126, 135, 143, 144, 159, 184, 186, 190, 200, 203, 210, 224, 233, 265, 286, 323, 335, 336, 340, 368, 410, 417, 453, 455, 512, 524, 555, 600, 641, 677, 743, 753]}, "dispersion_cm-1": {"(ζ, 0, 0)": {"ζ = 0": [0, 0, 0, 48, 74, 85, 89, 129, 143, 144, 153, 173, 183, 184, 194, 198, 216, 227, 227, 295, 305, 318, 324, 378, 399, 435, 461, 466, 473, 557, 574, 588, 626, 650, 761, 797], "ζ = 1/2*": [-8, 51, 55, 76, 83, 90, 96, 121, 125, 145, 146, 169, 173, 184, 196, 205, 220, 234, 237, 300, 306, 315, 324, 376, 379, 423, 458, 462, 487, 525, 556, 588, 633, 689, 728, 802], "ζ = 1": [21, 64, 82, 86, 86, 93, 105, 114, 120, 132, 148, 161, 169, 184, 195, 219, 229, 245, 273, 288, 300, 315, 320, 339, 380, 447, 460, 463, 463, 496, 556, 588, 633, 692, 725, 794]}, "(0, ζ, 0)": {"ζ = 0": [0, 0, 0, 48, 85, 89, 124, 133, 140, 143, 153, 172, 181, 184, 194, 197, 198, 227, 285, 295, 301, 318, 321, 399, 406, 461, 466, 473, 512, 554, 576, 588, 626, 662, 720, 761], "ζ = 1/2*": [72, 92, 94, 112, 125, 136, 140, 157, 158, 178, 181, 182, 194, 207, 218, 226, 236, 262, 284, 325, 335, 335, 339, 379, 390, 439, 439, 453, 513, 528, 558, 605, 636, 676, 743, 750], "ζ = 1": [21, 64, 82, 86, 86, 93, 105, 114, 120, 132, 148, 161, 169, 184, 195, 219, 229, 245, 273, 288, 300, 315, 320, 339, 380, 447, 460, 463, 463, 496, 556, 588, 633, 692, 725, 794]}, "(0, 0, ζ)": {"ζ = 0": [0, 0, 0, 48, 74, 85, 89, 129, 142, 143, 153, 173, 184, 194, 195, 198, 227, 227, 238, 295, 304, 318, 324, 325, 399, 407, 461, 466, 473, 554, 557, 588, 624, 626, 761, 791], "ζ = 1/4*": [21, 26, 42, 48, 74, 81, 82, 130, 136, 143, 148, 173, 184, 194, 198, 204, 226, 227, 237, 295, 304, 318, 324, 325, 399, 407, 461, 466, 473, 554, 557, 588, 624, 626, 761, 791], "ζ = 1/2": [31, 40, 48, 67, 70, 76, 77, 118, 130, 143, 153, 169, 184, 194, 198, 211, 226, 227, 235, 294, 304, 318, 324, 325, 399, 407, 461, 466, 473, 554, 557, 588, 624, 626, 761, 791]}}, "density_of_states": {"bin_width_cm-1": 50, "percent_of_modes": [1, 10, 13, 14, 11, 5, 9, 6, 5, 5, 3, 6, 3, 2, 3, 3, 0]}, "mean_frequency_cm-1": 317, "mean_frequency_by_element_cm-1": {"Sm": 133, "Ti": 299, "O": 433, "Cl": 167}, "debye_temperature_of_the_mean_frequency_K": 607, "widest_gap_cm-1": 0, "zero_point_energy_meV_per_atom": 58.9, "vibrational_free_energy_meV_per_atom": {"50 K": 59, "100 K": 56, "200 K": 45, "298 K": 25, "600 K": -72, "1000 K": -258}, "vibrational_entropy_J_per_K_mol_atoms": {"50 K": 1.9, "100 K": 6.4, "200 K": 15.5, "298 K": 22.8, "600 K": 38.2, "1000 K": 50.4}, "isochoric_heat_capacity_J_per_K_mol_atoms": {"50 K": 3.9, "100 K": 9.6, "200 K": 16.6, "298 K": 20.0, "600 K": 23.4, "1000 K": 24.4}, "isochoric_specific_heat_at_298_K_J_per_g_K": 0.426, "mean_on_site_force_constant_N_per_m": {"Sm": 224, "Ti": 335, "O": 209, "Cl": 63}, "rms_displacement_along_one_axis_at_298_K_Å": null, "rms_displacement_along_one_axis_at_0_K_Å": null, "rms_displacement_by_axis_at_298_K_Å": null}, "ground_state": {"method": "r²SCAN", "program": "our DFT code", "energy_above_hull_meV_per_atom": 0, "magnetic_order_without_4f_moments": "none"}, "notes_on_the_results": {"notes": ["No mode is imaginary at the wavevectors that were calculated. Between them the interpolation dips to 19i cm⁻¹ in a few modes, which is probably its own error. Calculated directly at q = (1/3, 0, 0), where it gave 18i, the lowest mode is 31 cm⁻¹.", "The zone's boundary is listed only where a wave doubles the cell. The softest mode there has 88% of its kinetic energy on Ti, and moves the atoms mostly along b. Ti moves furthest.", "The spectrum has no gap wider than 6 cm⁻¹.", "The displacements are unsettled and may be far off, and the sums at 50 to 200 K are less sure than the rest, since they rest on the longest waves, which the interpolation makes too soft."]}, "run_times": {"this_property": ["Our DFT code, r²SCAN single point, 98 runs: from 12 s (12 atoms, 72 k-points) to 90 s (24 atoms, 32 k-points) on 4 vCPUs, summing to 63 min.", "Our DFT code, r²SCAN single point, 12 runs (72 atoms, 12 k-points): 30 to 56 s each on 16 vCPUs (AMD EPYC), summing to 8.4 min.", "Our DFT code, r²SCAN DFPT permittivity and Born charges with their ground state (12 atoms, 48 k-points, 192-point k-mesh for the field's response in a reduced basis, 320-point k-mesh for the sum of the electric susceptibility): 2.0 min on 16 vCPUs (AMD EPYC).", "phonopy, phonon spectrum and thermal properties from given force constants (12 atoms): 6 s on 4 vCPUs (AMD EPYC).", "phonopy, phonon density of states from given force constants (12 atoms): 3 s on 4 vCPUs (AMD EPYC).", "phonopy, phonon dispersion from given force constants (12 atoms): 2 s on 4 vCPUs (AMD EPYC).", "Together these used 7.0 vCPU-hours."]}}